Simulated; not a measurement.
{"formula": "Zr6NS", "space_group": "R32", "property": "optical response and colour of a metal", "method": {"name": "r²SCAN", "program": "dft", "known_error": "In our tests on 21 metals, its reflectance near 633 nm missed the measured one by 4 percentage points in the median, but by 19 to 28 in copper, TiN and AuAl₂, and in an earlier test by 38 in VN."}, "notes": ["The spectrum is that of independent particles, without local fields or spin–orbit coupling. The free electrons' damping isn't calculated, but taken as 0.1 eV. The transitions between bands are smeared by 0.1 eV, and their lifetimes, which would smooth peaks and dips, are left out.", "A reflectance is a flat surface's at normal incidence, and the colour is that of its mirror reflection in daylight. They and ε are means over polarisations. The film is free-standing and has that mean ε, and the sunlight is AM1.5G. The sphere is far smaller than the wavelength, and a value for a range is a mean over photon energy.", "The lowest plasmon is taken as the first energy at which ε₁ rises through zero with an ε₂ under 2, or under 5 if that zero is sharp. The strongest peak of energy loss can lie far higher. Over 8 eV ε₁ often grazes zero, so the plasmon can be many eV wide, and another zero could have counted. Its energy hasn't been tested against measurement."], "caution": "The crystal's structure or ground state is in some doubt; see the notes after the results.", "values": {"unscreened_plasma_energy_of_free_electrons_eV": 1.63, "least_unscreened_plasma_energy_over_polarisations_eV": 1.45, "polarisation_of_plasmon_and_onset": "across c", "lowest_plasmon_eV": 17.62, "interband_onset_eV": null, "reflectance_percent": {"450 nm": 50, "550 nm": 51, "633 nm": 51, "650 nm": 52}, "permittivity_at_633_nm": {"ε1": 2.2, "ε2": 20}, "interband_ε2": {"0.5 eV": 54, "0.75 eV": 43, "1 eV": 35, "1.25 eV": 28, "1.5 eV": 25, "2 eV": 19, "3 eV": 14, "5 eV": 7.1}, "colour_CIELAB": {"L*": 77, "a*": 0, "b*": 1, "C*": 1}, "sunlight_absorbed_by_an_opaque_piece_percent": 45, "daylight_through_a_10_nm_film_percent": 24, "width_of_hyperbolic_range_eV": 0.0, "absorption_of_a_small_sphere_in_water_um2_per_um3": {"400 to 700 nm": 15, "700 to 1350 nm": 5.0}, "mean_interband_ε2_from_800_to_2500_nm": 36}, "structure": {"cell": {"a": 5.779, "c": 33.291}, "sites": [["Zr", "9d", 0.3226, 0, 0], ["Zr", "9e", 0.3516, 0, 0.5], ["Zr", "18f", 0.008, 0.6853, 0.089], ["N", "6c", 0, 0, 0.1278], ["S", "6c", 0, 0, 0.2881]], "relaxed_in": "r²SCAN", "starting_structure": "a calculated one, made by putting other elements into a structure from the Materials Project or the Crystallography Open Database and relaxing it with the learned potential PET-OMat"}, "ground_state": {"method": "r²SCAN", "program": "dft", "energy_above_hull_meV_per_atom": 50, "magnetic_order": "none"}, "notes_on_the_results": {"notes": ["The free electrons' plasma energy is 1.63 eV (1.7 across c and 1.4 along c). The plasmon is given for light polarised across c, where the crystal conducts best. That polarisation's ε₁ first rises through zero at 4.46 eV, but with an ε₂ of 6.6 that is too damped to count as a plasmon. The lowest zero that is sharp, or has little loss, is the plasmon at 17.62 eV.", "For light polarised across c, the ε₂ of the transitions between bands is already over 1 at 0.3 eV, the lowest energy that is looked at, so no onset is given. A clear window, in which it stays under 1 just above the plasmon, is looked for only where the plasmon lies under 5 eV.", "At 633 nm, depending on the polarisation, it reflects 53% across c and 49% along c, a contrast of 3 points by the unrounded values.", "The absorption of a small sphere of it in water has no strong, clear peak between 0.5 and 5 eV, but rises to 55 μm² per μm³ by 5 eV. The sphere's plasmon needs ε₁ near −3.5 and a small ε₂.", "From 3.47 eV to 4.02 eV, ε₁ is negative for one polarisation and positive for another, and that is the widest of several such stretches. But to count as hyperbolic it has to be larger in size than ε₂ in both, and no such range is 0.05 eV wide. Within that stretch it comes nearest at 3.88 eV, where ε is −1.3 + 8.6i across c and 0.36 + 10i along c.", "The remaining notes are on the crystal's structure and ground state.", "Another structure of this formula, one from Alexandria in space group P-31c, lies 23 meV per atom below the crystal."]}, "run_times": {"this_property": ["r²SCAN single point with independent-particle optics (16 atoms, 242 k-points, 121-point k-mesh for the optics, 236 bands, k·p interpolation between the k-points): 2.7 min on 4 vCPUs (AMD EPYC)."]}}